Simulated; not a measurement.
{"formula": "BaInTeO6", "space_group": "P312", "property": "band gap", "method": {"name": "HSE06, without phonons or spin–orbit coupling", "program": "The DFT code, with its own PAW data", "known_error": "We have no test on such magnets, and in our tests on 44 magnetic insulators of 3d metals HSE06 missed the measured gap by 0.7 eV on average."}, "notes": ["HSE06 with spin–orbit coupling isn't set up here for magnets.", "Spin–orbit coupling, which is left out, may change this gap.", "The remaining notes are on the crystal's structure and ground state.", "Without a U, r²SCAN can turn an insulating oxide or halide with moments into a metal.", "r²SCAN can give a metal moments that are too large, or that the real one lacks, and can choose the wrong order."], "caution": "The crystal's structure or ground state is in some doubt; see the notes after the results.", "structure": {"cell": {"a": 5.476, "c": 5.652}, "sites": [["Ba", "1a", 0, 0, 0], ["In", "1d", "1/3", "2/3", 0.5], ["Te", "1f", "2/3", "1/3", 0.5], ["O", "6l", 0.3977, 0.0303, 0.6971]], "relaxed_in": "r²SCAN", "starting_structure": "a calculated one from the Alexandria database"}, "values": {"band_gap_eV": 0.4, "gap_type": null, "least_direct_gap_eV": null, "band_gap_with_spin_orbit_eV": null, "sizes_of_the_largest_moments_within_atomic_spheres_μB": {"O": 0.29}}, "ground_state": {"method": "r²SCAN", "program": "dft", "energy_above_hull_meV_per_atom": 121, "band_gap_eV": 0.0, "band_gap_with_spin_orbit_eV": 0.0, "magnetic_order": "ferromagnetic", "kind_of_order_is_decided_in_this_method": false}, "notes_on_the_results": {"notes": ["By itself the majority spin has a gap of 4.62 eV, and the minority spin one of 0.40.", "The band edges were sought over the whole zone, but the least direct gap wasn't.", "HSE06's state is the lowest that the DFT code found in a search among other orbitals, spin states and valences, in the ground state's cell and magnetic order.", "It lies 7.1 meV per atom below the state that HSE06 reaches without a search, which has no gap.", "Atoms of O whose moments are alike in size in r²SCAN, at about 0.16 μB, have from 0.06 to 0.29 μB in it.", "Its electrons have less symmetry than the structure, which wasn't relaxed in that state.", "A distortion would probably widen the gap.", "The search can miss a lower state, and doesn't try orders of the charges or orbitals that need a larger cell.", "The gap is from a k-mesh of 125 points, and changes by under 1% on one of 343.", "The remaining notes are on the crystal's structure and ground state.", "The magnetic order is undecided, since a rougher run with opposed spins, which are slight within the atomic spheres, ended near or below parallel spins and wasn't followed up."]}, "run_times": {"this_property": ["HSE06 single point (9 atoms, 5×5×5 k-mesh, spin-polarised): 61 s on 16 vCPUs (Intel Xeon).", "HSE06 search for a lower state of the electrons (9 atoms, 5×5×5 k-mesh, spin-polarised): 7.5 min on 16 vCPUs (Intel Xeon).", "HSE06 single point with a search for the band edges (9 atoms, 5×5×5 k-mesh, spin-polarised): 49 s on 16 vCPUs (Intel Xeon).", "HSE06 single point with a search for the band edges, on a denser k-mesh (9 atoms, 7×7×7 k-mesh, spin-polarised): 2.3 min on 16 vCPUs (Intel Xeon).", "Together these used 3.1 vCPU-hours."]}}